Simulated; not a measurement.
{"series": "On β-ZrF₄(-111), M(CH₃)₃ hands one CH₃ to one Zr atom, and leaves with one of the surface's halogen atoms", "what_changes": "the central atom M", "about": "These values are gathered from the members' own records, and the series may have further members that aren't given here. A pair of members is compared in the methods that have both. The methods disagree on it if two put it in opposite orders, each by more than any stated margin, and it's otherwise too close to tell if one is within that margin. Signs are counted likewise. A percentage is null where the mean size is within the margin. Agreement between methods doesn't show that they're right.", "quantities": [{"quantity": "the barrier from the lowest earlier minimum on the surface to the saddle, in eV", "methods_and_checks": ["A model of a step in thermal atomic layer etching. Materials and reagents are varied systematically, so this pair needn't be a known or workable etch. A star marks what is bound to the surface. Each gas is the one written molecule, though some would condense or form dimers, as those of Al and Ga do strongly. Plane-wave PAW DFT on slabs in the DFT code, with no zero-point terms. A learned potential proposed the structures, r²SCAN+rVV10 converged them, and any other method is a single point on those. This sort missed our check against the temperatures at which chlorosilanes begin to exchange Cl for F on fluoride powders, which tests only an order. Over 14 cases, the path's highest point over the free reagent in r²SCAN+rVV10 put 16 of 22 like pairs (73%) in the measured order, where the mark was 75% and chance gives 50%. No other reagent or sort of surface was tested. Si(CH₃)₄, which doesn't react, lay above SiCl₄ on 5 of the 5 fluorides that have both values, where the mark was 5 of 6. No single step's measured barrier was found. RPBE has no dispersion term, so can put a state that dispersion binds, as it does a large adsorbed molecule, far too high. The methods' agreement is therefore also counted without it. A search with twice the effort and another seed led DFT to a highest saddle or a product over 0.1 eV lower in 8 of 28 repeated cases (by up to 1.19 eV), and to another sort of outcome in 3. On bare oxides alone, it found a lower one in 4 of 7. "], "members": [{"member": "Al", "note": "F* + Al(CH₃)₃ → CH₃* + AlF(CH₃)₂. Al goes to a terminal F of the same Zr atom. The Al–F bond is already made at the path's start, and its forming may have a barrier. In r²SCAN+rVV10 this path's own products lie 0.9 eV above the saddle. Its own record lists a doubt.", "r²SCAN+rVV10": 0.3, "HSE06-D3(BJ)": 0.34, "rev-vdW-DF2": 0.32, "RPBE": 0.61, "ωB97M-V": 0.35}, {"member": "B", "note": "F* + B(CH₃)₃ → CH₃* + BF(CH₃)₂. B goes to a terminal F of the same Zr atom. In r²SCAN+rVV10 this path's own products lie 0.3 eV above the saddle.", "r²SCAN+rVV10": 0.87, "HSE06-D3(BJ)": 0.98, "rev-vdW-DF2": 0.99, "RPBE": 1.3, "ωB97M-V": 0.91}, {"member": "Ga", "note": "F* + Ga(CH₃)₃ → CH₃* + GaF(CH₃)₂. Ga goes to a terminal F of the same Zr atom. The Ga–F bond is already made at the path's start, and its forming may have a barrier. In r²SCAN+rVV10 this path's own products lie 1.3 eV above the saddle.", "r²SCAN+rVV10": 0.4, "HSE06-D3(BJ)": 0.57, "rev-vdW-DF2": 0.53, "RPBE": 0.74, "ωB97M-V": 0.44}, {"member": "In", "note": "F* + In(CH₃)₃ → CH₃* + InF(CH₃)₂. In goes to a bridging F of the same Zr atom. In r²SCAN+rVV10 this path's own products lie 1.5 eV above the saddle. No path was converged up to one of its minima, so a higher saddle may lie there. Its path's highest saddle is another motion's."}], "agreement": {"margin": 0.03, "all methods but RPBE": {"on_each_member's_sign": {"agree": 3, "disagree": 0}, "on_each_pair's_order": {"agree": 3, "disagree": 0}}, "all methods": {"on_each_member's_sign": {"agree": 3, "disagree": 0}, "on_each_pair's_order": {"agree": 3, "disagree": 0}}, "HSE06-D3(BJ) against r²SCAN+rVV10": {"on_each_member's_sign": {"agree": 3, "disagree": 0}, "on_each_pair's_order": {"agree": 3, "disagree": 0}, "mean_difference": 0.107, "mean_absolute_difference_as_percent_of_the_mean_size": 20.4, "mean_absolute_difference_in_changes_between_members_as_percent_of_their_mean_size": 22.8}, "rev-vdW-DF2 against r²SCAN+rVV10": {"on_each_member's_sign": {"agree": 3, "disagree": 0}, "on_each_pair's_order": {"agree": 3, "disagree": 0}, "mean_difference": 0.09, "mean_absolute_difference_as_percent_of_the_mean_size": 17.2, "mean_absolute_difference_in_changes_between_members_as_percent_of_their_mean_size": 19.3}, "ωB97M-V against r²SCAN+rVV10": {"on_each_member's_sign": {"agree": 3, "disagree": 0}, "on_each_pair's_order": {"agree": 3, "disagree": 0}, "mean_difference": 0.0433, "mean_absolute_difference_as_percent_of_the_mean_size": 8.3, "mean_absolute_difference_in_changes_between_members_as_percent_of_their_mean_size": 1.8}, "RPBE against r²SCAN+rVV10": {"on_each_member's_sign": {"agree": 3, "disagree": 0}, "on_each_pair's_order": {"agree": 3, "disagree": 0}, "mean_difference": 0.36, "mean_absolute_difference_as_percent_of_the_mean_size": 68.8, "mean_absolute_difference_in_changes_between_members_as_percent_of_their_mean_size": 21.1}}}, {"quantity": "the largest rise on the whole way from the reactants to the products, any desorption included, in eV", "methods_and_checks": ["A model of a step in thermal atomic layer etching. Materials and reagents are varied systematically, so this pair needn't be a known or workable etch. A star marks what is bound to the surface. Each gas is the one written molecule, though some would condense or form dimers, as those of Al and Ga do strongly. Plane-wave PAW DFT on slabs in the DFT code, with no zero-point terms. A learned potential proposed the structures, r²SCAN+rVV10 converged them, and any other method is a single point on those. This sort missed our check against the temperatures at which chlorosilanes begin to exchange Cl for F on fluoride powders, which tests only an order. Over 14 cases, the path's highest point over the free reagent in r²SCAN+rVV10 put 16 of 22 like pairs (73%) in the measured order, where the mark was 75% and chance gives 50%. No other reagent or sort of surface was tested. Si(CH₃)₄, which doesn't react, lay above SiCl₄ on 5 of the 5 fluorides that have both values, where the mark was 5 of 6. No single step's measured barrier was found. RPBE has no dispersion term, so can put a state that dispersion binds, as it does a large adsorbed molecule, far too high. The methods' agreement is therefore also counted without it. A search with twice the effort and another seed led DFT to a highest saddle or a product over 0.1 eV lower in 8 of 28 repeated cases (by up to 1.19 eV), and to another sort of outcome in 3. On bare oxides alone, it found a lower one in 4 of 7. "], "members": [{"member": "Al", "note": "F* + Al(CH₃)₃ → CH₃* + AlF(CH₃)₂. Al goes to a terminal F of the same Zr atom. The Al–F bond is already made at the path's start, and its forming may have a barrier. In r²SCAN+rVV10 this path's own products lie 0.9 eV above the saddle. In r²SCAN+rVV10 it is the leaving molecule's desorption (with any later settling of the surface), after the exchange, from the most strongly bound state that a separate search found, into which no path was calculated. Along the path alone it's 1.57 eV. Its own record lists a doubt.", "r²SCAN+rVV10": 2.01, "HSE06-D3(BJ)": 1.88, "rev-vdW-DF2": 1.61, "RPBE": 0.75, "ωB97M-V": 1.97}, {"member": "B", "note": "F* + B(CH₃)₃ → CH₃* + BF(CH₃)₂. B goes to a terminal F of the same Zr atom. In r²SCAN+rVV10 this path's own products lie 0.3 eV above the saddle.", "r²SCAN+rVV10": 1.21, "HSE06-D3(BJ)": 1.19, "rev-vdW-DF2": 1.14, "RPBE": 1.57, "ωB97M-V": 1.2}, {"member": "Ga", "note": "F* + Ga(CH₃)₃ → CH₃* + GaF(CH₃)₂. Ga goes to a terminal F of the same Zr atom. The Ga–F bond is already made at the path's start, and its forming may have a barrier. In r²SCAN+rVV10 this path's own products lie 1.3 eV above the saddle. In r²SCAN+rVV10 it is the leaving molecule's desorption (with any later settling of the surface), after the exchange, from the most strongly bound state that a separate search found, into which no path was calculated. Along the path alone it's 1.74 eV.", "r²SCAN+rVV10": 1.99, "HSE06-D3(BJ)": 1.85, "rev-vdW-DF2": 1.62, "RPBE": 1.17, "ωB97M-V": 1.97}, {"member": "In", "note": "No reliable value was found."}], "agreement": {"margin": 0.03, "all methods but RPBE": {"on_each_member's_sign": {"agree": 3, "disagree": 0}, "on_each_pair's_order": {"agree": 2, "disagree": 0, "too_close_to_tell": 1}}, "all methods": {"on_each_member's_sign": {"agree": 3, "disagree": 0}, "on_each_pair's_order": {"agree": 0, "disagree": 2, "too_close_to_tell": 1}}, "HSE06-D3(BJ) against r²SCAN+rVV10": {"on_each_member's_sign": {"agree": 3, "disagree": 0}, "on_each_pair's_order": {"agree": 2, "disagree": 0, "too_close_to_tell": 1}, "mean_difference": -0.0967, "mean_absolute_difference_as_percent_of_the_mean_size": 5.6, "mean_absolute_difference_in_changes_between_members_as_percent_of_their_mean_size": 15.0}, "rev-vdW-DF2 against r²SCAN+rVV10": {"on_each_member's_sign": {"agree": 3, "disagree": 0}, "on_each_pair's_order": {"agree": 2, "disagree": 0, "too_close_to_tell": 1}, "mean_difference": -0.28, "mean_absolute_difference_as_percent_of_the_mean_size": 16.1, "mean_absolute_difference_in_changes_between_members_as_percent_of_their_mean_size": 41.2}, "ωB97M-V against r²SCAN+rVV10": {"on_each_member's_sign": {"agree": 3, "disagree": 0}, "on_each_pair's_order": {"agree": 2, "disagree": 0, "too_close_to_tell": 1}, "mean_difference": -0.0233, "mean_absolute_difference_as_percent_of_the_mean_size": 1.3, "mean_absolute_difference_in_changes_between_members_as_percent_of_their_mean_size": 3.7}, "RPBE against r²SCAN+rVV10": {"on_each_member's_sign": {"agree": 3, "disagree": 0}, "on_each_pair's_order": {"agree": 0, "disagree": 2, "too_close_to_tell": 1}, "mean_difference": -0.573, "mean_absolute_difference_as_percent_of_the_mean_size": 46.8, "mean_absolute_difference_in_changes_between_members_as_percent_of_their_mean_size": 202.5}}}, {"quantity": "the saddle's energy from the gas, in eV", "methods_and_checks": ["A model of a step in thermal atomic layer etching. Materials and reagents are varied systematically, so this pair needn't be a known or workable etch. A star marks what is bound to the surface. Each gas is the one written molecule, though some would condense or form dimers, as those of Al and Ga do strongly. Plane-wave PAW DFT on slabs in the DFT code, with no zero-point terms. A learned potential proposed the structures, r²SCAN+rVV10 converged them, and any other method is a single point on those. This sort missed our check against the temperatures at which chlorosilanes begin to exchange Cl for F on fluoride powders, which tests only an order. Over 14 cases, the path's highest point over the free reagent in r²SCAN+rVV10 put 16 of 22 like pairs (73%) in the measured order, where the mark was 75% and chance gives 50%. No other reagent or sort of surface was tested. Si(CH₃)₄, which doesn't react, lay above SiCl₄ on 5 of the 5 fluorides that have both values, where the mark was 5 of 6. No single step's measured barrier was found. RPBE has no dispersion term, so can put a state that dispersion binds, as it does a large adsorbed molecule, far too high. The methods' agreement is therefore also counted without it. A search with twice the effort and another seed led DFT to a highest saddle or a product over 0.1 eV lower in 8 of 28 repeated cases (by up to 1.19 eV), and to another sort of outcome in 3. On bare oxides alone, it found a lower one in 4 of 7. "], "members": [{"member": "Al", "note": "F* + Al(CH₃)₃ → CH₃* + AlF(CH₃)₂. Al goes to a terminal F of the same Zr atom. The Al–F bond is already made at the path's start, and its forming may have a barrier. In r²SCAN+rVV10 this path's own products lie 0.9 eV above the saddle. Its own record lists a doubt.", "r²SCAN+rVV10": -0.53, "HSE06-D3(BJ)": -0.5, "rev-vdW-DF2": -0.31, "RPBE": 0.75, "ωB97M-V": -0.48}, {"member": "B", "note": "F* + B(CH₃)₃ → CH₃* + BF(CH₃)₂. B goes to a terminal F of the same Zr atom. In r²SCAN+rVV10 this path's own products lie 0.3 eV above the saddle.", "r²SCAN+rVV10": 0.52, "HSE06-D3(BJ)": 0.63, "rev-vdW-DF2": 0.73, "RPBE": 1.57, "ωB97M-V": 0.55}, {"member": "Ga", "note": "F* + Ga(CH₃)₃ → CH₃* + GaF(CH₃)₂. Ga goes to a terminal F of the same Zr atom. The Ga–F bond is already made at the path's start, and its forming may have a barrier. In r²SCAN+rVV10 this path's own products lie 1.3 eV above the saddle.", "r²SCAN+rVV10": -0.22, "HSE06-D3(BJ)": -0.08, "rev-vdW-DF2": 0.06, "RPBE": 0.97, "ωB97M-V": -0.18}, {"member": "In", "note": "F* + In(CH₃)₃ → CH₃* + InF(CH₃)₂. In goes to a bridging F of the same Zr atom. In r²SCAN+rVV10 this path's own products lie 1.5 eV above the saddle. No path was converged up to one of its minima, so a higher saddle may lie there. Its path's highest saddle is another motion's."}], "agreement": {"margin": 0.03, "all methods but RPBE": {"on_each_member's_sign": {"agree": 2, "disagree": 1}, "on_each_pair's_order": {"agree": 3, "disagree": 0}}, "all methods": {"on_each_member's_sign": {"agree": 1, "disagree": 2}, "on_each_pair's_order": {"agree": 3, "disagree": 0}}, "HSE06-D3(BJ) against r²SCAN+rVV10": {"on_each_member's_sign": {"agree": 3, "disagree": 0}, "on_each_pair's_order": {"agree": 3, "disagree": 0}, "mean_difference": 0.0933, "mean_absolute_difference_as_percent_of_the_mean_size": 22.0, "mean_absolute_difference_in_changes_between_members_as_percent_of_their_mean_size": 10.5}, "rev-vdW-DF2 against r²SCAN+rVV10": {"on_each_member's_sign": {"agree": 2, "disagree": 1}, "on_each_pair's_order": {"agree": 3, "disagree": 0}, "mean_difference": 0.237, "mean_absolute_difference_as_percent_of_the_mean_size": 55.9, "mean_absolute_difference_in_changes_between_members_as_percent_of_their_mean_size": 6.7}, "ωB97M-V against r²SCAN+rVV10": {"on_each_member's_sign": {"agree": 3, "disagree": 0}, "on_each_pair's_order": {"agree": 3, "disagree": 0}, "mean_difference": 0.04, "mean_absolute_difference_as_percent_of_the_mean_size": 9.4, "mean_absolute_difference_in_changes_between_members_as_percent_of_their_mean_size": 1.9}, "RPBE against r²SCAN+rVV10": {"on_each_member's_sign": {"agree": 1, "disagree": 2}, "on_each_pair's_order": {"agree": 3, "disagree": 0}, "mean_difference": 1.17, "mean_absolute_difference_as_percent_of_the_mean_size": 277.2, "mean_absolute_difference_in_changes_between_members_as_percent_of_their_mean_size": 21.9}}}, {"quantity": "the adsorption energy, in eV", "methods_and_checks": ["A model of a step in thermal atomic layer etching. Materials and reagents are varied systematically, so this pair needn't be a known or workable etch. A star marks what is bound to the surface. Each gas is the one written molecule, though some would condense or form dimers, as those of Al and Ga do strongly. Plane-wave PAW DFT on slabs in the DFT code, with no zero-point terms. A learned potential proposed the structures, r²SCAN+rVV10 converged them, and any other method is a single point on those. This sort missed our check against the temperatures at which chlorosilanes begin to exchange Cl for F on fluoride powders, which tests only an order. Over 14 cases, the path's highest point over the free reagent in r²SCAN+rVV10 put 16 of 22 like pairs (73%) in the measured order, where the mark was 75% and chance gives 50%. No other reagent or sort of surface was tested. Si(CH₃)₄, which doesn't react, lay above SiCl₄ on 5 of the 5 fluorides that have both values, where the mark was 5 of 6. No single step's measured barrier was found. RPBE has no dispersion term, so can put a state that dispersion binds, as it does a large adsorbed molecule, far too high. The methods' agreement is therefore also counted without it. A search with twice the effort and another seed led DFT to a highest saddle or a product over 0.1 eV lower in 8 of 28 repeated cases (by up to 1.19 eV), and to another sort of outcome in 3. On bare oxides alone, it found a lower one in 4 of 7. "], "members": [{"member": "Al", "note": "F* + Al(CH₃)₃ → CH₃* + AlF(CH₃)₂. The gas is bound as an adduct, by its Al to the surface's F. Its own record lists a doubt.", "r²SCAN+rVV10": -0.87, "HSE06-D3(BJ)": -0.75, "rev-vdW-DF2": -0.55, "RPBE": 0.31, "ωB97M-V": -0.78}, {"member": "B", "note": "F* + B(CH₃)₃ → CH₃* + BF(CH₃)₂.", "r²SCAN+rVV10": -0.35, "HSE06-D3(BJ)": -0.35, "rev-vdW-DF2": -0.26, "RPBE": 0.27, "ωB97M-V": -0.36}, {"member": "Ga", "note": "F* + Ga(CH₃)₃ → CH₃* + GaF(CH₃)₂.", "r²SCAN+rVV10": -0.62, "HSE06-D3(BJ)": -0.65, "rev-vdW-DF2": -0.47, "RPBE": 0.23, "ωB97M-V": -0.62}, {"member": "In", "note": "F* + In(CH₃)₃ → CH₃* + InF(CH₃)₂. The gas is bound as an adduct, by its In to the surface's F. A ligand has all but passed to the surface. Its own record lists a doubt.", "r²SCAN+rVV10": -0.92, "HSE06-D3(BJ)": -0.87, "rev-vdW-DF2": -0.65, "RPBE": 0.56, "ωB97M-V": -0.78}], "agreement": {"margin": 0.03, "all methods but RPBE": {"on_each_member's_sign": {"agree": 4, "disagree": 0}, "on_each_pair's_order": {"agree": 5, "disagree": 0, "too_close_to_tell": 1}}, "all methods": {"on_each_member's_sign": {"agree": 0, "disagree": 4}, "on_each_pair's_order": {"agree": 1, "disagree": 5}}, "HSE06-D3(BJ) against r²SCAN+rVV10": {"on_each_member's_sign": {"agree": 4, "disagree": 0}, "on_each_pair's_order": {"agree": 6, "disagree": 0}, "mean_difference": 0.035, "mean_absolute_difference_as_percent_of_the_mean_size": 7.2, "mean_absolute_difference_in_changes_between_members_as_percent_of_their_mean_size": 25.5}, "rev-vdW-DF2 against r²SCAN+rVV10": {"on_each_member's_sign": {"agree": 4, "disagree": 0}, "on_each_pair's_order": {"agree": 6, "disagree": 0}, "mean_difference": 0.207, "mean_absolute_difference_as_percent_of_the_mean_size": 30.1, "mean_absolute_difference_in_changes_between_members_as_percent_of_their_mean_size": 41.3}, "ωB97M-V against r²SCAN+rVV10": {"on_each_member's_sign": {"agree": 4, "disagree": 0}, "on_each_pair's_order": {"agree": 5, "disagree": 0, "too_close_to_tell": 1}, "mean_difference": 0.055, "mean_absolute_difference_as_percent_of_the_mean_size": 8.7, "mean_absolute_difference_in_changes_between_members_as_percent_of_their_mean_size": 27.6}, "RPBE against r²SCAN+rVV10": {"on_each_member's_sign": {"agree": 0, "disagree": 4}, "on_each_pair's_order": {"agree": 1, "disagree": 5}, "mean_difference": 1.03, "mean_absolute_difference_as_percent_of_the_mean_size": 149.6, "mean_absolute_difference_in_changes_between_members_as_percent_of_their_mean_size": 148.5}}}, {"quantity": "the reaction energy, in eV", "methods_and_checks": ["A model of a step in thermal atomic layer etching. Materials and reagents are varied systematically, so this pair needn't be a known or workable etch. A star marks what is bound to the surface. Each gas is the one written molecule, though some would condense or form dimers, as those of Al and Ga do strongly. Plane-wave PAW DFT on slabs in the DFT code, with no zero-point terms. A learned potential proposed the structures, r²SCAN+rVV10 converged them, and any other method is a single point on those. This sort missed our check against the temperatures at which chlorosilanes begin to exchange Cl for F on fluoride powders, which tests only an order. Over 14 cases, the path's highest point over the free reagent in r²SCAN+rVV10 put 16 of 22 like pairs (73%) in the measured order, where the mark was 75% and chance gives 50%. No other reagent or sort of surface was tested. Si(CH₃)₄, which doesn't react, lay above SiCl₄ on 5 of the 5 fluorides that have both values, where the mark was 5 of 6. No single step's measured barrier was found. RPBE has no dispersion term, so can put a state that dispersion binds, as it does a large adsorbed molecule, far too high. The methods' agreement is therefore also counted without it. A search with twice the effort and another seed led DFT to a highest saddle or a product over 0.1 eV lower in 8 of 28 repeated cases (by up to 1.19 eV), and to another sort of outcome in 3. On bare oxides alone, it found a lower one in 4 of 7. "], "members": [{"member": "Al", "note": "F* + Al(CH₃)₃ → CH₃* + AlF(CH₃)₂. Its own record lists a doubt.", "r²SCAN+rVV10": 0.33, "HSE06-D3(BJ)": 0.34, "rev-vdW-DF2": 0.36, "RPBE": 0.47, "ωB97M-V": 0.33}, {"member": "B", "note": "F* + B(CH₃)₃ → CH₃* + BF(CH₃)₂.", "r²SCAN+rVV10": 0.86, "HSE06-D3(BJ)": 0.83, "rev-vdW-DF2": 0.89, "RPBE": 0.96, "ωB97M-V": 0.84}, {"member": "Ga", "note": "F* + Ga(CH₃)₃ → CH₃* + GaF(CH₃)₂.", "r²SCAN+rVV10": 1.09, "HSE06-D3(BJ)": 1.1, "rev-vdW-DF2": 1.1, "RPBE": 1.17, "ωB97M-V": 1.12}, {"member": "In", "note": "F* + In(CH₃)₃ → CH₃* + InF(CH₃)₂. Its own record lists a doubt.", "r²SCAN+rVV10": 1.12, "HSE06-D3(BJ)": 1.16, "rev-vdW-DF2": 1.13, "RPBE": 1.19, "ωB97M-V": 1.19}], "agreement": {"margin": 0.03, "all methods but RPBE": {"on_each_member's_sign": {"agree": 4, "disagree": 0}, "on_each_pair's_order": {"agree": 5, "disagree": 0, "too_close_to_tell": 1}}, "all methods": {"on_each_member's_sign": {"agree": 4, "disagree": 0}, "on_each_pair's_order": {"agree": 5, "disagree": 0, "too_close_to_tell": 1}}, "HSE06-D3(BJ) against r²SCAN+rVV10": {"on_each_member's_sign": {"agree": 4, "disagree": 0}, "on_each_pair's_order": {"agree": 5, "disagree": 0, "too_close_to_tell": 1}, "mean_difference": 0.0075, "mean_absolute_difference_as_percent_of_the_mean_size": 2.6, "mean_absolute_difference_in_changes_between_members_as_percent_of_their_mean_size": 8.1}, "rev-vdW-DF2 against r²SCAN+rVV10": {"on_each_member's_sign": {"agree": 4, "disagree": 0}, "on_each_pair's_order": {"agree": 5, "disagree": 0, "too_close_to_tell": 1}, "mean_difference": 0.02, "mean_absolute_difference_as_percent_of_the_mean_size": 2.4, "mean_absolute_difference_in_changes_between_members_as_percent_of_their_mean_size": 3.1}, "ωB97M-V against r²SCAN+rVV10": {"on_each_member's_sign": {"agree": 4, "disagree": 0}, "on_each_pair's_order": {"agree": 5, "disagree": 0, "too_close_to_tell": 1}, "mean_difference": 0.02, "mean_absolute_difference_as_percent_of_the_mean_size": 3.5, "mean_absolute_difference_in_changes_between_members_as_percent_of_their_mean_size": 11.5}, "RPBE against r²SCAN+rVV10": {"on_each_member's_sign": {"agree": 4, "disagree": 0}, "on_each_pair's_order": {"agree": 5, "disagree": 0, "too_close_to_tell": 1}, "mean_difference": 0.0975, "mean_absolute_difference_as_percent_of_the_mean_size": 11.5, "mean_absolute_difference_in_changes_between_members_as_percent_of_their_mean_size": 8.8}}}]}